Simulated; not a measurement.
{"formula": "Ta2CrB6", "space_group": "P6/mmm", "property": "magnetocrystalline anisotropy and orbital moments", "method": {"name": "r²SCAN with spin–orbit coupling, in the projected form, by second variation, summed by tetrahedra", "program": "dft", "known_error": "On 20 ferromagnetic metals in our tests, given their measured structures and orders, it had the measured easy direction for 16 and the anisotropy constant within a factor of two for 10, but another order can reverse its sign. r²SCAN has no unique form for spins that can tilt. On 60 random magnets with small cells, in the DFT code but with smearing, older PAW data and coarser k-meshes, the spin–orbit part in its multicollinear form, which we trust less, differed from the projected form's by a median of 21%, and had the other sign for 6. In the projected form, second variation came within 10% of self-consistent runs for 56 of the 58 of those that had both."}, "notes": ["With so heavy an element, second variation can be a third off a self-consistent result.", "The anisotropy is for 0 K, and includes the dipolar energy. We haven't tested the orbital moments against measurements.", "The remaining notes are on the crystal's structure and ground state.", "r²SCAN puts the magnetic metals Cr, Fe and Co too low in energy beside many of their compounds, so one that has been made can seem unstable, most of all where that element is among its competing phases.", "r²SCAN can give a metal moments that are too large, or that the real one lacks, and can choose the wrong order."], "values": {"anisotropy_constant_MJ_per_m3": -0.38, "anisotropy_energy_meV_per_magnetic_atom": -0.19, "easy_plane_at_right_angles_to": "c", "direction_is_clear_of_the_k_point_error": true, "field_that_turns_it_out_of_the_plane_T": 2.6, "spin_magnetisation_T": 0.37, "orbital_moments_μB": {"spins along c": {"Ta": 0.003, "Cr": 0.019}, "spins along a": {"Ta": 0.004, "Cr": -0.004}}}, "structure": {"cell": {"a": 3.066, "c": 9.673}, "sites": [["Ta", "2e", 0, 0, 0.331], ["Cr", "1a", 0, 0, 0], ["B", "2d", "1/3", "2/3", 0.5], ["B", "4h", "1/3", "2/3", 0.1568]], "relaxed_in": "r²SCAN", "starting_structure": "a calculated one, made by putting other elements into a structure from the Materials Project or the Crystallography Open Database and relaxing it with the learned potential PET-OMat"}, "ground_state": {"method": "r²SCAN", "program": "dft", "energy_above_hull_meV_per_atom": 35, "magnetic_order": "ferromagnetic"}, "notes_on_the_results": {"notes": ["Spin–orbit coupling is added to the collinear state by second variation. In r²SCAN the spin moments within atomic spheres are Cr 2.41 μB.", "The spins lie in the plane at right angles to c. Along c they cost 0.189 meV per magnetic atom more, so K = −0.385 MJ/m³, to within about 0.065 from the k-points and how they are summed.", "In meV per magnetic atom, the energy along a less that along c is made of −0.115 from spin–orbit coupling in second variation with smearing, −0.006 from removing the smearing and −0.067 from the dipolar fields between the atoms (without a sample's shape). Half the change in each element's spin–orbit energy is Ta +0.072, Cr −0.221, B +0.000. That splits what two elements cause together equally between them, and would add up to the first part if second order were exact.", "Orbital moments are means over a site's atoms, projected on orthogonalised (Löwdin) atomic orbitals, in second variation, and positive where parallel to the atom's spin.", "As a magnet it has no easy axis, and so no magnetic hardness.", "The dipolar part is summed over the spin density of the run without spin–orbit coupling. It leaves out each atom's field on itself, taking an atom to be all the points that lie nearest to it. With touching spheres as the atoms, it would be −0.068 meV per magnetic atom, in place of −0.067.", "In its projected form, r²SCAN sees the spin density only along the direction that is being tested, so a tilt of the spins away from that direction has no exchange field.", "The finest k-mesh has 15,552 points. The directions' energies are summed on it by tetrahedra, which have no smearing but converge more slowly with the k-mesh. The density, the spin and orbital moments and the elements' shares have a Gaussian smearing of 0.1 eV. The PAW data and the cutoff, of 528 eV, are the defaults of the DFT code."]}, "run_times": {"this_property": ["r²SCAN single point (9 atoms, 576 k-points, spin-polarised): 11 s on 4 vCPUs (Intel Xeon).", "NumPy and SciPy, dipolar sum over the spin density: 4 s on 4 vCPUs (Intel Xeon).", "r²SCAN single point with force-theorem magnetic anisotropy, continued from the converged state, 2 runs (9 atoms, 576 k-points, spin-polarised): 78 s (4,608-point k-mesh for the non-self-consistent bands) and 2.4 min (15,552-point k-mesh for the non-self-consistent bands) on 4 vCPUs (Intel Xeon).", "Together these used 16 vCPU-minutes."]}}